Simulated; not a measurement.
{"formula": "Ca2LuSbO6", "space_group": "R-3", "property": "Mössbauer parameters", "of": {"nucleus": "121Sb"}, "method": {"name": "r²SCAN", "program": "dft", "known_error": "In our tests its isomer shifts missed 16 measured ones by 0.5 mm/s on average, and its quadrupole couplings missed 83 measured ones of various elements, three of them Sb's, by 10% in the median."}, "notes": ["The parameters are for atoms at rest. Velocities are for the γ ray of 37.13 keV. The coupling is eQVzz, for the ground level's tabulated quadrupole moment Q of −543 mb (Stone, IAEA, INDC(NDS)-0833, 2021).", "The isomer shift is against InSb, from the density at the nucleus by a straight line that is fitted to the measured shifts of 16 sites. In our tests that line put InSb itself at +0.47 mm/s, and not at zero. How well it ranks similar crystals hasn't been tested.", "Spin–orbit coupling is left out, which can move the gradients at and beside Lu and Sb. In our tests it moved some heavy elements' by next to nothing, and Bi's in Bi₂Se₃ by over half.", "The remaining notes are on the crystal's structure and ground state.", "The gap in r²SCAN is typically 20 to 30% too narrow, by our tests.", "With spin–orbit coupling a gap in r²SCAN is usually too narrow, so it needn't be nearer the real one than the gap without."], "structure": {"cell": {"a": 5.711, "c": 13.85}, "sites": [["Ca", "6c", 0, 0, 0.2668], ["Lu", "3a", 0, 0, 0], ["Sb", "3b", 0, 0, 0.5], ["O", "18f", 0.0273, 0.4177, 0.2506]], "relaxed_in": "r²SCAN", "starting_structure": "a calculated one, made by putting other elements into a structure from the Materials Project or the Crystallography Open Database and relaxing it with the learned potential PET-OMat"}, "values": {"sites": {"Sb": {"isomer_shift_mm_per_s": 8.49, "quadrupole_coupling_mm_per_s": 0.51, "Vzz_1e21_V_per_m2": -1.16, "asymmetry": 0, "Vzz_axis": "along c"}}}, "ground_state": {"method": "r²SCAN", "program": "dft", "energy_above_hull_meV_per_atom": 27, "magnetic_order": "none"}, "notes_on_the_results": {"notes": ["By Löwdin's projections, Sb's valence shell holds 0.95 s and 1.80 p electrons, of which the p orbital along the axis of Vzz holds 0.61 electrons, and the two across it 0.60 each on average. These counts move charge from anions to cations, so they compare only between sites with like neighbours, and to about 0.03 electron. In our tests an imbalance of under 0.2 electron followed the gradient poorly. In a few test crystals an s electron was worth about −19 mm/s of shift, and a p electron +1.", "The remaining notes are on the crystal's structure and ground state.", "The crystal lies 27 meV per atom above another structure of this formula, one from our own calculations in space group P2_1/c."]}, "run_times": {"this_property": ["r²SCAN single point with electric field gradients (10 atoms, 7×7×7 k-mesh): 13 s on 4 vCPUs (Intel Xeon).", "r²SCAN single point (10 atoms, 7×7×7 k-mesh): 17 s on 4 vCPUs (Intel Xeon).", "Together these used 2.0 vCPU-minutes."]}}